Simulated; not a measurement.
{"property": "core-level binding energies and their shifts (XPS)", "surface": "amorphous Al₂O₃ with 7.2 F per nm²", "species": "AsH3 (arsine), adsorbed whole. Its As is bonded to 1 Al of the surface.", "structure_from": "r²SCAN+rVV10 in our DFT code relaxed it, after a search with a learned potential. It's the lowest structure found in which the adsorbate stays whole, and its reactions, which may lead lower, weren't searched for. In that functional it lies at -0.70 eV from the clean slab and the free adsorbate.", "series": ["Core levels after adsorption of the hydrides of Ge, As, Se and Br on amorphous Al₂O₃ with 7.2 F per nm², changing the element", "Core levels after adsorption of the hydrides of group 15 on amorphous Al₂O₃ with 7.2 F per nm², changing the element"], "slab": "The slab was cut from a glass that the learned potential PET-MAD-S 1.6 quenched from the melt, and that r²SCAN+rVV10 relaxed to zero stress. Its lower part is held, and carries three split water molecules. That potential placed the water, and annealed the slab, and r²SCAN+rVV10 then chose among several forms. The top's F atoms took the places of the hydroxyls from four split water molecules. Here its cell has 36 Al, 53 O, 8 F, 9 H and As in all, on 1.11 nm², which makes 0.90 of the added species per nm². This is one patch of 1.1 nm² of one glass, whose sites differ from each other and from other patches'. The clean face is metastable, as a rearranged form of a slab of 103 atoms lies about 1.2 eV lower in r²SCAN+rVV10.", "definition": "A binding energy is the energy that takes one electron out of that atom's core shell, with the other electrons relaxed and the nuclei held, as in the main line of an X-ray photoelectron spectrum (XPS). It counts from the clean face's vacuum level, with the substrate's own lines held where they are on the clean face, as spectra are aligned in practice. A measured spectrum counts from the sample's Fermi level, and so lies several eV lower, so it's the distances between the lines here, the substrate's included, that compare with one. A shift is this line less the other, so that a positive one is a higher binding energy. Its initial-state part is the change in the depth of the shell's Kohn–Sham level without a hole, and its final-state part is the rest, which is negative where the hole is better screened. Satellites, multiplets and vibrations are left out.", "method": "Plane-wave PAW DFT in VASP 6.6.1, in r²SCAN, HSE06 and PBEsol, all on that one structure, with a cutoff of 450 eV, real-space projectors, Gaussian smearing of 0.05 eV, the Γ point, and the Coulomb kernel cut off across the vacuum. The PAW files are Al_GW, O, F, H and As_GW. Each energy is the difference of two self-consistent total energies, with and without the hole (ΔSCF). The hole is spherical and has no spin, and the rest of the core is frozen. The runs have no spin. The electron leaves the slab. Our own classical correction turns the thin slab, with a hole in every cell, into a thick solid with one hole. It treats the hole as a charge in a layered dielectric (after Komsa and Pasquarello, Phys. Rev. Lett. 110, 095505, 2013), whose permittivity is the slab's own answer to a field in r²SCAN. With a hole the bands' fillings are held, with few or no empty bands, so VASP's warnings of too few bands and of their order are expected. The energy is minimised until a step gains under 3 meV, or for at most 16 steps (twice, if those still gain over 30), in PBEsol from the ground state's orbitals, and then in each other functional from the last one's. That aims at the state which grows out of the ground state, though where the hole pulls an empty level down, electrons can drift into it. Charges are Bader's, from critic2, and count the hole's own. They're only a rough guide to a shift, since a hole makes its atom's basin swell, and the border between two atoms of one element moves easily. So a species' gain of Bader electrons overstates what the hole draws from the slab, most of all where its atom is bonded to the surface. A bond here is a distance within about 0.4 Å of the sum of two covalent radii.", "scale": "The calculation gives only differences, so each functional is made to match one measured line of each element, which no shift depends on: As 3d5/2 at 41.7 eV from the Fermi level in arsenic (as given by the X-Ray Data Booklet), with HSE06 made to match r²SCAN on AsH3 gas instead; Al 2p3/2 at 72.7 eV from the Fermi level in aluminium (as given by Preobrajenski et al., 2021), with HSE06 made to match r²SCAN on AlCl3 gas instead; O 1s at 539.9 eV in H2O gas (as given by Ozaki et al., 2016). ", "known_errors": "Our lab check was on OH, water and small molecules on oxides, half of them on TiO₂. r²SCAN missed 14 measured shifts between two lines of one element in one sample by 0.30 eV on average, or 11% of their mean size (HSE06 by 0.31 eV and PBEsol by 0.29 eV), and by 1.1 at most, and had the right sign in 14 of the 14 of 0.2 eV or more. It missed 4 distances between lines of unlike elements by 0.34 eV on average, or 0.16% (HSE06 by 0.26 eV and PBEsol by 0.53 eV), and by 0.5 at most. That met our own marks. It had no case like this one, with such a species on this sort of substrate, so these values' errors may be larger. The scale of As and Al is set in a metallic crystal, and carries over to other materials less well. On such scales r²SCAN's binding energies of gases were off from measurements by -0.1 to +0.1 eV for Sn, -1.2 to -0.3 eV for Ti, -1.1 to -0.3 eV for Cr, +0.3 to +0.4 eV for Fe and +0.2 to +0.9 eV for Co (at most 0.3%), and no other element was tested. A distance between such a line and another element's has that error too, and shifts between like compounds should be surer. On the molecules by which we chose the PAW files, r²SCAN's shifts differed on average from those of all-electron PySCF, whose whole core relaxes, by 0.07 eV for As (3%; 3 molecules; 0.03 eV in the final-state part alone), 0.15 eV for Al (6%; 6 molecules; 0.09 eV in the final-state part alone) and 0.03 eV for O (2%; 8 molecules; 0.05 eV in the final-state part alone). In tests on a few insulators and semiconductors, a line moved by 0.03 eV on average and 0.16 at most with the holes twice as far apart, at the same coverage (21 holes, in PBEsol); by 0.03 eV on average and 0.10 at most with a thicker slab (9 holes, in PBEsol); by 0.01 eV on average and 0.08 at most with a finer k-mesh (15 holes, in PBEsol); by 0.03 eV on average and 0.13 at most with a cutoff of 600 eV and exact projectors (9 holes, in r²SCAN). Between our thin slabs of one compound, the distance of the substrate's own lines from each other varies by up to about 0.4 eV (0.7 in SrTiO₃). No shift of a surface species from a free molecule was checked against measurements, and such a one also has the error of the face's vacuum level. The lines are for this coverage, and include the field of the species in the other cells. In three PBEsol tests outside metals, a quarter of the coverage moved a line by 0.14 to 0.37 eV, or 14 to 27% of the species' change to the vacuum level. A line also depends on its structure: bonds 0.02 Å shorter moved one molecule's Hf 4f by 0.22 eV.", "substrate": {"about": "Its own lines are of a hole on one atom near the clean slab's middle, which is only 5 Å under its outermost atoms, moved by their initial-state shifts to the mean of that element's atoms there.", "binding_energy_eV": {"Al 2p3/2": {"r²SCAN": 81.18, "HSE06": 81.2, "PBEsol": 80.92}, "O 1s": {"r²SCAN": 537.72, "HSE06": 537.72, "PBEsol": 537.74}}, "standard_deviation_of_those_atoms'_levels_in_r²SCAN_eV": {"Al": 0.41, "O": 0.36}, "electronic_permittivity_in_the_slab's_middle_in_r²SCAN": 2.7, "change_of_the_vacuum_level_from_the_clean_face's_in_r²SCAN_eV": -0.83}, "lines": [{"line": "As 3d5/2", "atom": "As1", "which_is": "As in AsH3, bonded to 3 H, and to Al of the surface", "atoms_like_it_with_itself": 1, "bond_lengths_ang": {"H": [1.5, 1.5, 1.5], "surface Al": [2.66]}, "height_over_the_clean_face's_outermost_heavy_atom_ang": 0.8, "binding_energy_eV": {"r²SCAN": 50.09, "HSE06": 50.14, "PBEsol": 49.97}, "shifts": [{"from": "free AsH3's As bonded to 3 H", "eV": {"r²SCAN": 1.14, "HSE06": 1.19, "PBEsol": 1.07}, "initial-state_part_in_r²SCAN_eV": 2.2, "final-state_part_in_r²SCAN_eV": -1.06}], "in_r²SCAN": {"bader_charge_without_and_with_the_hole_e": [0.62, 0.48], "species'_gain_of_bader_electrons_with_the_hole": 0.12, "correction_for_the_hole's_images_already_included_eV": 3.11}}, {"line": "Al 2p3/2", "atom": "Al2", "which_is": "surface Al bonded to F and 4 O, and to As of the species", "atoms_like_it_with_itself": 1, "bond_lengths_ang": {"F": [1.82], "O": [1.83, 1.88, 1.91, 2.03], "species As": [2.66]}, "height_over_the_clean_face's_outermost_heavy_atom_ang": -1.8, "binding_energy_eV": {"r²SCAN": 81.73, "HSE06": 81.72, "PBEsol": 81.41}, "shifts": [{"from": "the substrate's own line", "eV": {"r²SCAN": 0.55, "HSE06": 0.52, "PBEsol": 0.49}, "initial-state_part_in_r²SCAN_eV": 0.61, "final-state_part_in_r²SCAN_eV": -0.06}], "in_r²SCAN": {"bader_charge_without_and_with_the_hole_e": [2.5, 2.81], "correction_for_the_hole's_images_already_included_eV": 2.77}}], "agreement_of_the_functionals": {"shifts_whose_sign_they_agree_on": 2, "shifts_whose_sign_they_disagree_on": 0, "their_mean_span": "0.09 eV, or 11% of the shifts' mean size"}, "clean_face's_top_atoms'_binding_energies_in_r²SCAN_eV": ["Al bonded to 2 F and 2 O, 1.0 Å deep: 81.18", "Al bonded to 2 F and 2 O, 2.4 Å deep: 81.94", "Al bonded to 2 F and 3 O, 1.5 Å deep: 81.08", "Al bonded to F and 4 O, 2.0 Å deep: 82.10", "Al bonded to 4 O and 2 F, 2.7 Å deep: 81.97", "Al bonded to 4 O, 2.9 Å deep: 80.53", "Al bonded to 4 O, 2.7 Å deep: 81.53"], "structure": {"about": "In Å, with z along the outward normal. The atoms with lines are numbered, and the rest of the species and the slab's nearest atoms follow.", "cell_ang": [[10.363, 0.0, 0.0], [-0.074, 10.699, 0.0], [0.0, 0.0, 23.0]], "atoms": ["As1 0.00 0.00 0.00", "Al2 0.67 -0.09 -2.57", "H -1.45 0.15 0.36", "H 0.29 -1.18 0.88", "H 0.54 1.07 0.89", "F 2.01 1.00 -2.02", "O -0.84 -1.09 -2.89", "O 1.72 -1.65 -2.49", "O -0.52 1.32 -3.07", "O 1.61 0.17 -4.35", "Al -1.87 0.22 -3.51", "Al 2.55 -1.46 -4.17", "Al 2.97 1.22 -3.53", "Al -0.37 -2.57 -3.69", "Al 0.05 2.75 -3.92", "O 1.04 -2.49 -4.77", "F 1.29 -3.92 -0.74", "O 3.91 -0.31 -3.41", "O 1.83 2.77 -3.94", "Al 2.41 -3.11 -1.75"]}, "run_times": ["the ground state of a slab in VASP, in PBEsol and then r²SCAN and then HSE06, with its answer to a field (107 atoms): 733 s on 16 vCPUs (AMD EPYC).", "a core hole of a slab in VASP, in PBEsol and then r²SCAN and then HSE06, 2 runs (107 atoms): 393 to 585 s each on 16 vCPUs (AMD EPYC)."]}